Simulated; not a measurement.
{"formula": "K3YF6", "space_group": "P2_1/c", "property": "phonon spectrum", "method": {"name": "harmonic phonons by finite displacements in r²SCAN", "program": "The DFT code for the forces and phonopy 4.13 for the interpolation, with our own scripts for the force constants and sums", "known_error": "In our tests of r²SCAN on insulators without moments, the highest optical frequency at Γ, without any longitudinal shift, was typically 1.3% from the measured one (91 crystals) and the entropy at 298 K 1.2% (62), with nine in ten within about 6 and 4%, but one soft polar mode was 30% too low."}, "notes": ["The force constants are from frozen waves at 8 distinct wavevectors, on a superlattice that is at least 12 Å across.", "The LO–TO splitting is from Born charges and ε∞ found by perturbation theory with r²SCAN.", "The optical frequencies at Γ are without the shift of the longitudinal modes.", "The sums over the modes are given whether or not the crystal survives to each temperature, and leave out anharmonicity and thermal expansion.", "An instability between the calculated wavevectors could be missed, as could a weak one to a uniform strain.", "The Debye temperature is that of a Debye spectrum with the same mean frequency, and can lie far from the usual one, which rests on the sound waves.", "The dispersion's lines are in the reciprocal axes of the conventional cell, and run from Γ up to the wave that doubles the primitive cell. A point with * is interpolated, which is least sure for the lowest branches, and can make a real mode imaginary. At ζ = 0 the longitudinal modes have their shift for that direction.", "Wavevectors q are in the reciprocal axes of the conventional cell.", "The remaining notes are on the crystal's structure and ground state.", "The gap of a halide in r²SCAN is typically 25 to 35% too narrow, by our tests."], "caution": "Some of these results are doubtful; see the notes after them.", "structure": {"cell": {"a": 6.291, "b": 6.57, "c": 10.805, "beta": 124.17}, "sites": [["K", "2a", 0, 0, 0], ["K", "4e", 0.2224, 0.0556, 0.7426], ["Y", "2d", 0.5, 0, 0.5], ["F", "4e", 0.1706, 0.1786, 0.4496], ["F", "4e", 0.2507, 0.7328, 0.4225], ["F", "4e", 0.3965, 0.0643, 0.2751]], "relaxed_in": "r²SCAN", "starting_structure": "a calculated one from the Materials Project"}, "values": {"has_imaginary_modes": null, "highest_frequency_cm-1": 470, "optical_frequencies_at_gamma_cm-1": [36, 46, 53, 57, 72, 74, 79, 82, 92, 98, 100, 102, 106, 108, 112, 112, 119, 129, 132, 132, 139, 146, 147, 149, 156, 156, 159, 163, 164, 176, 176, 181, 192, 193, 197, 206, 211, 219, 219, 220, 224, 227, 232, 241, 244, 364, 372, 374, 375, 378, 383, 397, 399, 402, 414, 462, 464], "highest_longitudinal_frequency_at_gamma_cm-1": 470, "frequencies_at_zone_boundary_cm-1": {"q = (1/2, 0, 0)": [11, 44, 45, 45, 53, 54, 57, 64, 72, 75, 81, 93, 99, 100, 101, 102, 106, 114, 117, 124, 131, 131, 135, 143, 143, 147, 153, 154, 157, 164, 167, 171, 176, 178, 180, 187, 198, 202, 208, 208, 211, 211, 213, 216, 241, 248, 254, 254, 366, 368, 378, 378, 379, 380, 384, 395, 447, 456, 465, 466], "q = (0, 1/2, 1/2)": [32, 32, 39, 39, 56, 56, 66, 66, 81, 81, 84, 84, 95, 95, 108, 108, 113, 113, 120, 120, 128, 128, 146, 146, 150, 150, 154, 154, 162, 162, 167, 167, 170, 170, 183, 183, 199, 199, 207, 207, 216, 216, 220, 220, 233, 233, 250, 250, 369, 369, 378, 378, 380, 380, 393, 393, 451, 451, 464, 464], "q = (0, 0, 1/2)": [32, 32, 40, 40, 44, 44, 62, 62, 77, 77, 87, 87, 104, 104, 111, 111, 116, 116, 119, 119, 130, 130, 137, 137, 142, 142, 146, 146, 158, 158, 173, 173, 174, 174, 190, 190, 196, 196, 214, 214, 221, 221, 226, 226, 232, 232, 240, 240, 366, 366, 378, 378, 381, 381, 398, 398, 444, 444, 464, 464], "q = (1/2, 1/2, 1/2)": [32, 32, 46, 46, 56, 56, 74, 74, 79, 79, 89, 89, 91, 91, 92, 92, 102, 102, 111, 111, 116, 116, 129, 129, 131, 131, 143, 143, 169, 169, 174, 174, 177, 177, 197, 197, 197, 197, 216, 216, 219, 219, 221, 221, 239, 239, 259, 259, 372, 372, 381, 381, 391, 391, 401, 401, 417, 417, 464, 464], "q = (1/2, 0, 1/2)": [37, 37, 48, 48, 54, 54, 64, 64, 74, 74, 84, 84, 90, 90, 95, 95, 116, 116, 119, 119, 127, 127, 136, 136, 149, 149, 154, 154, 162, 162, 166, 166, 177, 177, 186, 186, 198, 198, 209, 209, 212, 212, 216, 216, 244, 244, 255, 255, 368, 368, 378, 378, 381, 381, 393, 393, 446, 446, 466, 466], "q = (1/2, 1/2, 0)": [37, 37, 52, 52, 64, 64, 68, 68, 71, 71, 77, 77, 88, 88, 92, 92, 106, 106, 110, 110, 120, 120, 133, 133, 140, 140, 151, 151, 168, 168, 176, 176, 181, 181, 194, 194, 196, 196, 205, 205, 213, 213, 223, 223, 243, 243, 258, 258, 369, 369, 377, 377, 393, 393, 410, 410, 415, 415, 465, 465], "q = (0, 1/2, 0)": [41, 41, 44, 44, 60, 60, 65, 65, 75, 75, 79, 79, 92, 92, 107, 107, 115, 115, 119, 119, 125, 125, 139, 139, 149, 149, 153, 153, 160, 160, 165, 165, 181, 181, 187, 187, 194, 194, 210, 210, 218, 218, 219, 219, 238, 238, 248, 248, 366, 366, 379, 379, 391, 391, 393, 393, 443, 443, 465, 465]}, "dispersion_cm-1": {"(ζ, 0, 0)": {"ζ = 0": [0, 0, 0, 36, 48, 53, 57, 72, 74, 79, 82, 93, 98, 100, 102, 106, 108, 112, 119, 122, 129, 132, 138, 139, 146, 147, 149, 157, 159, 160, 163, 168, 176, 180, 181, 193, 193, 197, 210, 211, 219, 219, 224, 227, 232, 241, 244, 256, 364, 372, 375, 378, 380, 387, 397, 399, 414, 462, 464, 470], "ζ = 1/4*": [30, 31, 38, 46, 51, 56, 60, 64, 74, 80, 81, 85, 89, 98, 102, 103, 107, 111, 121, 122, 124, 134, 134, 140, 142, 147, 159, 159, 160, 164, 168, 169, 176, 177, 179, 195, 196, 197, 207, 212, 213, 216, 217, 218, 237, 244, 251, 255, 365, 369, 375, 379, 381, 384, 386, 404, 429, 460, 464, 467], "ζ = 1/2": [11, 44, 45, 45, 53, 54, 57, 64, 72, 75, 81, 93, 99, 100, 101, 102, 106, 114, 117, 124, 131, 131, 135, 143, 143, 147, 153, 154, 157, 164, 167, 171, 176, 178, 180, 187, 198, 202, 208, 208, 211, 211, 213, 216, 241, 248, 254, 254, 366, 368, 378, 378, 379, 380, 384, 395, 447, 456, 465, 466]}, "(0, ζ, 0)": {"ζ = 0": [0, 0, 0, 40, 46, 53, 57, 72, 74, 82, 83, 92, 98, 100, 102, 106, 108, 112, 118, 119, 129, 132, 132, 139, 147, 147, 149, 156, 157, 159, 164, 164, 176, 178, 182, 192, 197, 206, 211, 219, 219, 220, 224, 227, 230, 238, 241, 247, 364, 372, 374, 375, 383, 395, 399, 402, 413, 462, 464, 464], "ζ = 1/4*": [27, 29, 44, 47, 53, 58, 61, 71, 72, 72, 80, 80, 92, 99, 102, 109, 111, 112, 117, 123, 125, 133, 135, 138, 143, 143, 153, 153, 158, 164, 170, 171, 175, 180, 182, 190, 197, 198, 210, 212, 217, 218, 222, 226, 229, 239, 246, 248, 365, 367, 376, 380, 386, 388, 394, 406, 421, 457, 464, 464], "ζ = 1/2": [41, 41, 44, 44, 60, 60, 65, 65, 75, 75, 79, 79, 92, 92, 107, 107, 115, 115, 119, 119, 125, 125, 139, 139, 149, 149, 153, 153, 160, 160, 165, 165, 181, 181, 187, 187, 194, 194, 210, 210, 218, 218, 219, 219, 238, 238, 248, 248, 366, 366, 379, 379, 391, 391, 393, 393, 443, 443, 465, 465]}, "(0, 0, ζ)": {"ζ = 0": [0, 0, 0, 36, 53, 57, 65, 72, 74, 79, 91, 93, 98, 100, 102, 106, 108, 112, 115, 119, 129, 132, 139, 146, 147, 147, 149, 157, 159, 159, 163, 165, 176, 177, 181, 193, 197, 205, 209, 211, 219, 219, 224, 226, 232, 240, 241, 244, 364, 372, 375, 378, 379, 397, 397, 399, 414, 460, 462, 464], "ζ = 1/4*": [17, 21, 37, 38, 45, 50, 57, 70, 73, 87, 89, 94, 98, 100, 106, 108, 110, 115, 117, 121, 127, 129, 138, 142, 143, 148, 149, 154, 157, 158, 166, 171, 175, 175, 184, 194, 197, 198, 209, 218, 219, 221, 223, 227, 230, 238, 239, 243, 364, 370, 375, 379, 380, 387, 397, 399, 427, 456, 463, 464], "ζ = 1/2": [32, 32, 40, 40, 44, 44, 62, 62, 77, 77, 87, 87, 104, 104, 111, 111, 116, 116, 119, 119, 130, 130, 137, 137, 142, 142, 146, 146, 158, 158, 173, 173, 174, 174, 190, 190, 196, 196, 214, 214, 221, 221, 226, 226, 232, 232, 240, 240, 366, 366, 378, 378, 381, 381, 398, 398, 444, 444, 464, 464]}}, "density_of_states": {"bin_width_cm-1": 25, "percent_of_modes": [0, 6, 8, 9, 10, 10, 10, 9, 10, 5, 2, 0, 0, 0, 4, 9, 2, 2, 4]}, "mean_frequency_cm-1": 193, "mean_frequency_by_element_cm-1": {"K": 130, "Y": 196, "F": 225}, "debye_temperature_of_the_mean_frequency_K": 371, "widest_gap_cm-1": 104, "branch_groups": [{"branches": 48, "range_cm-1": [0, 259], "kinetic_energy_percent": {"F": 54, "K": 37}}, {"branches": 12, "range_cm-1": [363, 470], "kinetic_energy_percent": {"F": 86, "Y": 14}}], "zero_point_energy_meV_per_atom": 36.0, "vibrational_free_energy_meV_per_atom": {"50 K": 35, "100 K": 31, "200 K": 12, "298 K": -18, "600 K": -150, "1000 K": -384}, "vibrational_entropy_J_per_K_mol_atoms": {"50 K": 4.4, "100 K": 12.0, "200 K": 24.4, "298 K": 33.1, "600 K": 49.7, "1000 K": 62.2}, "isochoric_heat_capacity_J_per_K_mol_atoms": {"50 K": 7.5, "100 K": 14.6, "200 K": 20.7, "298 K": 22.7, "600 K": 24.3, "1000 K": 24.7}, "isochoric_specific_heat_at_298_K_J_per_g_K": 0.71, "mean_on_site_force_constant_N_per_m": {"K": 46, "Y": 303, "F": 75}, "rms_displacement_along_one_axis_at_298_K_Å": null, "rms_displacement_along_one_axis_at_0_K_Å": null, "rms_displacement_by_axis_at_298_K_Å": null}, "ground_state": {"method": "r²SCAN", "program": "dft", "energy_above_hull_meV_per_atom": 22, "magnetic_order": "none"}, "notes_on_the_results": {"notes": ["The mode of 11 cm⁻¹ at q = (1/2, 0, 0) is within the calculation's noise of zero, and so might be imaginary.", "The zone's boundary is listed only where a wave doubles the cell. The softest mode there has 70% of its kinetic energy on F and 30% on K. F moves furthest.", "A mode at Γ or on the zone's boundary is too soft, beside the calculation's noise, to be sure of its frequency or that it's real, so the displacements are unsettled and may be far off, and the sums at 50 to 200 K are less sure than the rest."]}, "run_times": {"this_property": ["r²SCAN single point, 37 runs (20 atoms, 32 k-points): 12 to 14 s each on 4 vCPUs (AMD EPYC), summing to 8.1 min.", "r²SCAN single point, 109 runs (40 atoms, 16 k-points): 9 to 34 s each on 16 vCPUs, summing to 21 min.", "r²SCAN DFPT permittivity and Born charges with their ground state (20 atoms, 24 k-points, further k-points of its own for the field's response): 15 s on 16 vCPUs (Intel Xeon).", "phonopy, phonon spectrum and thermal properties from given force constants (20 atoms): 5 s on 4 vCPUs (AMD EPYC).", "phonopy, phonon density of states from given force constants (20 atoms): 2 s on 4 vCPUs (AMD EPYC).", "phonopy, phonon dispersion from given force constants (20 atoms): 1 s on 4 vCPUs (AMD EPYC).", "Together these used 6.3 vCPU-hours."]}}